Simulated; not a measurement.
{"formula": "RbMgVO4", "space_group": "F-43m", "property": "electric field gradients and quadrupole couplings", "method": {"name": "r²SCAN", "program": "dft", "known_error": "In our tests on 74 crystals, 83 quadrupole couplings of various elements lay typically 10% from the measured ones, and within 25% four times in five, though small ones can be far off."}, "notes": ["The gradients are for atoms at rest. Vzz is the tensor's principal value of largest size. A coupling is the size of eQVzz/h, for the isotope's tabulated quadrupole moment Q (Stone, IAEA, INDC(NDS)-0833, 2021).", "The remaining notes are on the crystal's structure and ground state.", "In a chromate or an alkali metal's vanadate, the gap in r²SCAN can be too wide, as four were by 15 to 23% in our tests."], "structure": {"cell": {"a": 8.326}, "sites": [["Rb", "4a", 0, 0, 0], ["Mg", "4c", 0.25, 0.25, 0.25], ["V", "4b", 0.5, 0.5, 0.5], ["O", "16e", 0.382, 0.382, 0.382]], "relaxed_in": "r²SCAN", "starting_structure": "a calculated one from the Alexandria database"}, "values": {"sites": {"Rb": {"Vzz_1e21_V_per_m2": 0.0}, "Mg": {"Vzz_1e21_V_per_m2": 0.0}, "V": {"Vzz_1e21_V_per_m2": 0.0}, "O": {"Vzz_1e21_V_per_m2": 1.9, "asymmetry": 0.0, "Vzz_axis": "along ⟨111⟩ (along its bonds to Mg and V)", "isotope": "17O", "quadrupole_coupling_size_MHz": 1.18, "highest_NQR_line_MHz": 0.353}}}, "ground_state": {"method": "r²SCAN", "program": "dft", "energy_above_hull_meV_per_atom": 52, "magnetic_order": "none"}, "notes_on_the_results": {"notes": ["Among the atoms of O, Vzz lies along 4 different directions.", "By Löwdin's projections, O's p orbital along the axis of Vzz holds 1.62 electrons, and the two across it 1.74 each on average. These counts move charge from anions to cations, so they compare only between sites with like neighbours, and to about 0.03 electron. In our tests an imbalance of under 0.2 electron followed the gradient poorly."]}, "run_times": {"this_property": ["r²SCAN single point with electric field gradients (7 atoms, 7×7×7 k-mesh): 8 s on 4 vCPUs (Intel Xeon).", "r²SCAN single point (7 atoms, 7×7×7 k-mesh): 13 s on 4 vCPUs (Intel Xeon).", "Together these used 84 vCPU-seconds."]}}